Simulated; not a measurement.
{"formula": "NiPt2Sn4", "space_group": "C2/m", "property": "Mössbauer parameters", "of": {"nucleus": "119Sn"}, "method": {"name": "r²SCAN", "program": "dft", "known_error": "In our tests its isomer shifts missed 27 measured ones by 0.12 mm/s on average, and its splittings were typically a quarter off, and too large for tin(II)."}, "notes": ["The parameters are for atoms at rest. Velocities are for the γ ray of 23.87 keV. The splitting has the sign of eQVzz, for the excited level's tabulated quadrupole moment Q of −132 mb (Stone, IAEA, INDC(NDS)-0833, 2021). A site's number counts its element's sites in the structure's order.", "The isomer shift is against CaSnO₃ or SnO₂, from the density at the nucleus by a straight line that is fitted to the measured shifts of 27 sites. How well it ranks similar crystals hasn't been tested.", "Spin–orbit coupling is left out, which can move the gradients at and beside Pt and Sn. In our tests it moved some heavy elements' by next to nothing, and Bi's in Bi₂Se₃ by over half."], "caution": "The crystal's structure or ground state is in some doubt; see the notes after the results.", "structure": {"cell": {"a": 12.793, "b": 3.941, "c": 6.615, "beta": 120.25}, "sites": [["Ni", "2a", 0, 0, 0], ["Pt", "4i", 0.2469, 0, 0.2607], ["Sn", "4i", 0.106, 0, 0.4604], ["Sn", "4i", 0.3795, 0, 0.0498]], "relaxed_in": "r²SCAN", "starting_structure": "a calculated one from the Alexandria database"}, "values": {"sites": {"Sn1": {"isomer_shift_mm_per_s": 2.01, "quadrupole_splitting_mm_per_s": -0.78, "Vzz_1e21_V_per_m2": 9.26, "asymmetry": 0.36, "Vzz_axis": "along b"}, "Sn2": {"isomer_shift_mm_per_s": 2.02, "quadrupole_splitting_mm_per_s": -1.05, "Vzz_1e21_V_per_m2": 12.6, "asymmetry": 0.15, "Vzz_axis": "at 88° to its shortest bond (to Ni)"}}, "mean_isomer_shift_mm_per_s": 2.01}, "ground_state": {"method": "r²SCAN", "program": "dft", "energy_above_hull_meV_per_atom": 56, "magnetic_order": "none"}, "notes_on_the_results": {"notes": ["By Löwdin's projections, Sn1's valence shell holds 1.53 s and 2.60 p electrons, of which the p orbital along the axis of Vzz holds 0.80 electrons, and the two across it 0.90 each on average; Sn2's valence shell holds 1.54 s and 2.53 p electrons, of which the p orbital along the axis of Vzz holds 0.75 electrons, and the two across it 0.89 each on average. These counts move charge from anions to cations, so they compare only between sites with like neighbours, and to about 0.03 electron. In our tests an imbalance of under 0.2 electron followed the gradient poorly. In a few test crystals an s electron was worth about +3.6 mm/s of shift, and a p electron −0.4.", "The remaining notes are on the crystal's structure and ground state.", "Another structure of this formula, one from Alexandria in space group R-3m, lies 29 meV per atom below the crystal."]}, "run_times": {"this_property": ["r²SCAN single point with electric field gradients, 2 runs (7 atoms): 11 s (1,296 k-points) and 47 s (3,000 k-points) on 16 vCPUs.", "r²SCAN single point (7 atoms, 648 k-points): 9 s on 16 vCPUs (AMD EPYC).", "Together these used 18 vCPU-minutes."]}}